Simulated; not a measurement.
{"formula": "Mg3Ir", "space_group": "P6_3cm", "property": "optical response and colour of a metal", "method": {"name": "r²SCAN", "program": "dft", "known_error": "In our tests on 21 metals, its reflectance near 633 nm missed the measured one by 4 percentage points in the median, but by 19 to 28 in copper, TiN and AuAl₂, and in an earlier test by 38 in VN."}, "notes": ["The spectrum is that of independent particles, without local fields or spin–orbit coupling. The free electrons' damping isn't calculated, but taken as 0.1 eV. The transitions between bands are smeared by 0.1 eV, and their lifetimes, which would smooth peaks and dips, are left out.", "A reflectance is a flat surface's at normal incidence, and the colour is that of its mirror reflection in daylight. They and ε are means over polarisations. The film is free-standing and has that mean ε, and the sunlight is AM1.5G. The sphere is far smaller than the wavelength, and a value for a range is a mean over photon energy. The dip is the lowest clear local minimum from 390 to 750 nm, and its place is only rough.", "The lowest plasmon is taken as the first energy at which ε₁ rises through zero with an ε₂ under 2, or under 5 if that zero is sharp. The strongest peak of energy loss can lie far higher. Over 8 eV ε₁ often grazes zero, so the plasmon can be many eV wide, and another zero could have counted. Its energy hasn't been tested against measurement."], "structure": {"cell": {"a": 7.856, "c": 8.204}, "sites": [["Mg", "2a", 0, 0, 0], ["Mg", "4b", "1/3", "2/3", 0.1095], ["Mg", "6c", 0.2872, 0, 0.2368], ["Mg", "6c", 0.3714, 0, 0.8961], ["Ir", "6c", 0.3282, 0, 0.567]], "relaxed_in": "r²SCAN", "starting_structure": "a calculated one from the Materials Project"}, "values": {"unscreened_plasma_energy_of_free_electrons_eV": 4.51, "polarisation_of_plasmon_and_onset": "none, as they are those of the mean ε", "lowest_plasmon_eV": 13.38, "interband_onset_eV": null, "reflectance_percent": {"450 nm": 57, "550 nm": 58, "633 nm": 55, "650 nm": 55}, "permittivity_at_633_nm": {"ε1": -3.2, "ε2": 17}, "dip_in_reflectance": {"wavelength_nm": 420, "reflectance_percent": 54}, "interband_ε2": {"0.5 eV": 50, "0.75 eV": 48, "1 eV": 31, "1.25 eV": 26, "1.5 eV": 22, "2 eV": 17, "3 eV": 12, "5 eV": 4.2}, "plasmonic_quality_−ε1/ε2_at_633_nm": 0.18, "colour_CIELAB": {"L*": 80, "a*": -1, "b*": 1, "C*": 1}, "sunlight_absorbed_by_an_opaque_piece_percent": 36, "daylight_through_a_10_nm_film_percent": 26, "width_of_hyperbolic_range_eV": 0.0, "absorption_of_a_small_sphere_in_water_um2_per_um3": {"400 to 700 nm": 18, "700 to 1350 nm": 5.6}, "mean_interband_ε2_from_800_to_2500_nm": 35}, "ground_state": {"method": "r²SCAN", "program": "dft", "energy_above_hull_meV_per_atom": 0, "magnetic_order": "none"}, "notes_on_the_results": {"notes": ["The DFT code found the electrons' ground state again for the spectrum, with its own PAW datasets, at the structure that an earlier build had relaxed. The spectrum's ε₁ includes, at each photon energy, the part from the empty bands above those that are summed, and from the atoms' cores where their datasets allow that.", "The free electrons' plasma energy is 4.51 eV (4.5 across c and 4.6 along c). With the transitions between bands, the lowest plasmon lies at 13.38 eV, where the mean ε₁ rises through zero and ε₂, with the free electrons' part, is 0.79.", "Up to 8 eV, the mean ε₂ of the transitions between bands has a local peak of 4.3 at 4.9 eV. It is already over 1 at 0.3 eV, the lowest energy that is looked at, so no onset is given. A clear window, in which it stays under 1 just above the plasmon, is looked for only where the plasmon lies under 5 eV.", "At 633 nm, depending on the polarisation, it reflects 54% across c and 59% along c, a contrast of 6 points by the unrounded values.", "Between 0.5 and 5 eV, a small sphere of it in water absorbs with its most prominent peak at 4.26 eV, where its cross-section for each volume is 145 μm² per μm³ and ε is −3.4 + 2.8i for the polarisation that absorbs most. The sphere's plasmon needs ε₁ near −3.5 and a small ε₂."]}, "run_times": {"this_property": ["r²SCAN single point with independent-particle optics (24 atoms, 6×6×6 k-mesh, 162 empty bands, k·p interpolation between the k-points): 94 s on 16 vCPUs (Intel Xeon)."]}}